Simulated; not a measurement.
{"formula": "BaPd4SnP2", "space_group": "P4/mmm", "property": "Mössbauer parameters", "of": {"nucleus": "119Sn"}, "method": {"name": "r²SCAN", "program": "dft", "known_error": "In our tests its isomer shifts missed 27 measured ones by 0.12 mm/s on average, and its splittings were typically a quarter off, and too large for tin(II)."}, "notes": ["The parameters are for atoms at rest. Velocities are for the γ ray of 23.87 keV. The splitting has the sign of eQVzz, for the excited level's tabulated quadrupole moment Q of −132 mb (Stone, IAEA, INDC(NDS)-0833, 2021).", "The isomer shift is against CaSnO₃ or SnO₂, from the density at the nucleus by a straight line that is fitted to the measured shifts of 27 sites. How well it ranks similar crystals hasn't been tested.", "Spin–orbit coupling is left out, which can move the gradients at and beside Sn. In our tests it moved some heavy elements' by next to nothing, and Bi's in Bi₂Se₃ by over half."], "structure": {"cell": {"a": 4.108, "c": 9.715}, "sites": [["Ba", "1a", 0, 0, 0], ["Pd", "4i", 0, 0.5, 0.3147], ["Sn", "1b", 0, 0, 0.5], ["P", "2h", 0.5, 0.5, 0.1941]], "relaxed_in": "r²SCAN", "starting_structure": "a calculated one from the Alexandria database"}, "values": {"sites": {"Sn": {"isomer_shift_mm_per_s": 1.93, "quadrupole_splitting_mm_per_s": 0.39, "Vzz_1e21_V_per_m2": -4.65, "asymmetry": 0, "Vzz_axis": "along c"}}}, "ground_state": {"method": "r²SCAN", "program": "dft", "energy_above_hull_meV_per_atom": 58, "magnetic_order": "none"}, "notes_on_the_results": {"notes": ["By Löwdin's projections, Sn's valence shell holds 1.50 s and 2.56 p electrons, of which the p orbital along the axis of Vzz holds 0.88 electrons, and the two across it 0.84 each on average. These counts move charge from anions to cations, so they compare only between sites with like neighbours, and to about 0.03 electron. In our tests an imbalance of under 0.2 electron followed the gradient poorly. In a few test crystals an s electron was worth about +3.6 mm/s of shift, and a p electron −0.4."]}, "run_times": {"this_property": ["r²SCAN single point with electric field gradients (8 atoms, 2,352 k-points): 18 s on 16 vCPUs (AMD EPYC).", "r²SCAN single point with electric field gradients (8 atoms, 1,152 k-points): 29 s on 4 vCPUs (AMD EPYC).", "r²SCAN single point (8 atoms, 576 k-points): 21 s on 4 vCPUs (AMD EPYC).", "Together these used 8.1 vCPU-minutes."]}}